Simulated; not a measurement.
{"formula": "CeCuSi", "space_group": "P6_3/mmc", "property": "Raman spectrum", "method": {"name": "harmonic modes at Γ, from force constants by displacements in r²SCAN", "program": "The DFT code, with our own scripts for the modes and their symmetries", "known_error": "In our tests on 8 metals, half of 23 measured Raman lines were met within 2.1%, but three were 13 to 15% off."}, "notes": ["Only a few kinds of bond are examined in naming a mode's motion, so it may also stretch others.", "The lines' areas aren't calculated.", "Scattering by magnons is left out.", "The k-points can move a metal's low modes far: in our tests a denser mesh raised one by half in one metal, and made a large imaginary one real in another.", "The remaining notes are on the crystal's structure and ground state.", "r²SCAN leaves the 4f electron of trivalent Ce at the Fermi level, which can make an insulator a metal. A partly filled 4f shell has several states in r²SCAN, and a calculation can end in one that is up to 0.1 eV per atom above the lowest.", "r²SCAN can give a metal moments that are too large, or that the real one lacks, and can choose the wrong order."], "caution": "Some of these results are doubtful; see the notes after them.", "structure": {"cell": {"a": 4.167, "c": 8.175}, "sites": [["Ce", "2a", 0, 0, 0], ["Cu", "2c", "1/3", "2/3", 0.25], ["Si", "2d", "1/3", "2/3", 0.75]], "relaxed_in": "r²SCAN", "starting_structure": "a measured one from the Crystallography Open Database"}, "values": {"lines_allowed_by_symmetry": 2, "strongest_line_cm-1": null, "strongest_line_percent_of_area": null, "strongest_line_efficiency_1e-9_per_cm_per_sr": null, "total_efficiency_1e-9_per_cm_per_sr": null, "lines": [{"frequency_cm-1": 110, "symmetry": "E2g", "kinetic_energy_and_motion": "Cu 80%, Si 20%"}, {"frequency_cm-1": 301, "symmetry": "E2g", "kinetic_energy_and_motion": "Si 80%, Cu 20%; stretches Cu–Si"}], "optical_modes_by_where_symmetry_allows_them": {"Raman": "2E2g", "infrared": "2A2u + 2E1u", "neither Raman nor infrared": "2B1g + B2u + E2u"}}, "ground_state": {"method": "r²SCAN", "program": "dft", "energy_above_hull_meV_per_atom": 0, "magnetic_order": "ferromagnetic", "kind_of_order_is_decided_in_this_method": false}, "notes_on_the_results": {"notes": ["In r²SCAN the crystal has no gap, so any laser would be in resonance.", "Its harmonic spectrum, by frozen waves, isn't settled, since shifts of the atoms by about 0.003 Å changed the energy or the moments by more than harmonic forces allow. So its stability isn't known, and the same may have spoilt the numbers here.", "The remaining notes are on the crystal's structure and ground state.", "Learned potentials relaxed some other structures of this formula and put them higher, and DFT didn't calculate them, so one may still be lower.", "The magnetic order is undecided, since the lowest states are too close to rank with confidence."]}, "run_times": {"this_property": ["r²SCAN finite-difference Γ-point phonons with their ground state (6 atoms, 864 k-points, spin-polarised): 6.6 min on 16 vCPUs (Intel Xeon)."]}}